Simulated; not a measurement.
{"formula": "Ba3RuO6", "space_group": "P2_1/c", "property": "magnetic ordering temperature, exchange couplings and magnons", "method": {"name": "r²SCAN fit to collinear orders' energies, with a classical Monte Carlo", "program": "The DFT code and UppASD 6.0.2", "known_error": "On insulators in our tests, it came within a quarter of the measured ordering temperature for 8 of 17, and was mostly too high."}, "notes": ["The couplings are from the energies of collinear orders, with the relaxed crystal held. 17 runs were made, in cells of up to 40 atoms. The k-meshes have 30 to 60 points.", "The magnons are from linear spin-wave theory without anisotropy.", "The Curie–Weiss temperature is much rougher than an ordering temperature, and can have the wrong sign where couplings compete.", "A coupling's neighbours are the number of such pairs that an atom of its first site has, on average.", "With the same couplings, quantum spins S would have mean-field and Curie–Weiss temperatures (S + 1)/S times as large as these classical ones.", "The remaining notes are on the crystal's structure and ground state.", "r²SCAN can choose the wrong magnetic order, or give one to a crystal that really has none."], "caution": "Some of these results are doubtful; see the notes after them.", "structure": {"cell": {"a": 6.272, "b": 6.115, "c": 10.46, "beta": 123.67}, "sites": [["Ba", "2a", 0, 0, 0], ["Ba", "4e", 0.2732, 0.0251, 0.7568], ["Ru", "2d", 0.5, 0, 0.5], ["O", "4e", 0.2069, 0.0136, 0.294], ["O", "4e", 0.324, 0.7034, 0.0553], ["O", "4e", 0.3666, 0.2403, 0.553]], "relaxed_in": "r²SCAN", "starting_structure": "a calculated one from the Alexandria database"}, "values": {"neel_temperature_K": 30, "mean_field_temperature_K": 49, "curie_weiss_temperature_K": 36, "model_keeps_the_order": true, "magnon_bandwidth_meV": 27, "fastest_magnon_speed_km_per_s": 4.5, "slowest_magnon_speed_km_per_s": 1.2, "mean_spins_with_what_they_induce_μB": {"Ru": 2.0}, "chief_couplings": [{"pair": "Ru–Ru", "distance_Å": 6.06, "neighbours": 4, "spins": "parallel", "J_meV": 3.14}, {"pair": "Ru–Ru", "distance_Å": 6.11, "neighbours": 2, "spins": "parallel", "J_meV": -0.78}, {"pair": "Ru–Ru", "distance_Å": 6.27, "neighbours": 2, "spins": "opposed", "J_meV": -1.62}, {"pair": "Ru–Ru", "distance_Å": 6.3, "neighbours": 4, "spins": "opposed", "J_meV": 1.55}, {"pair": "Ru–Ru", "distance_Å": 8.72, "neighbours": 2, "spins": "opposed", "J_meV": -1.23}, {"pair": "Ru–Ru", "distance_Å": 8.76, "neighbours": 2, "spins": "opposed", "J_meV": -1.07}]}, "ground_state": {"method": "r²SCAN", "program": "dft", "energy_above_hull_meV_per_atom": 57, "magnetic_order": "antiferromagnetic"}, "notes_on_the_results": {"notes": ["They are fitted to E = −Σ J e·e over pairs of unit vectors, so a positive J favours parallel spins. There are 6 couplings, out to 8.8 Å, which take in those of longer bonds. The fit misses the energies by 0.59 meV per spin, where those energies span 21 meV per spin. So large a misfit could hide weak couplings that matter, so the results are rough.", "All of one atom's couplings add up to: Ru +12.7 meV. In such a sum each counts as positive where it favours this order. In the model, parallel spins lie 1.7 meV per spin above this order, with the structure held.", "In the model this order is stable against every small turn, so no spiral, canting or other order lies lower.", "Couplings that oppose this order cancel 38% of those that favour it. The Monte Carlo's figure is sensitive to errors in that share.", "The remaining notes are on the crystal's structure and ground state.", "Without a U, the gap in r²SCAN of a compound with moments on an open d shell can be several times too narrow.", "The ground state leaves out spin–orbit coupling, which is strong on Ru, and can change or remove the moments, and with them the order and any gap."]}, "run_times": {"this_property": ["r²SCAN single point, 17 runs (spin-polarised): from 8 s (20 atoms, 60 k-points) to 36 s (40 atoms, 36 k-points) on 16 vCPUs (AMD EPYC), summing to 6.1 min.", "UppASD, classical Heisenberg Monte Carlo temperature scan with the model's ground state and spin waves (4 spins and 32 couplings per cell, supercells of some thousands of spins): 22 s on 16 vCPUs (AMD EPYC).", "Together these used 1.7 vCPU-hours."]}}